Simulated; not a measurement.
{"defect": "N in place of O", "place": "1.7 Å into the amorphous HfO₂ from interface 2, amorphous InGaZn₄O₇ over amorphous HfO₂", "stack": "amorphous HfO₂ on amorphous InGaZn₄O₇", "series": ["N on the O site in a stack of amorphous HfO₂ on amorphous InGaZn₄O₇, by its depth at interface 2, amorphous InGaZn₄O₇ over amorphous HfO₂"], "model": "The clean cell has 263 atoms and is 11.0 × 11.0 Å in the plane. It repeats 14 Å of amorphous InGaZn₄O₇ and 12 Å of amorphous HfO₂, with no vacuum. The periodic stack has 14 Å of amorphous InGaZn₄O₇ and 12 Å of amorphous HfO₂, with two abrupt interfaces and no hydrogen. Both glasses were melted and quenched together, with walls to keep their cations from mixing, on the learned potential NEP89, and then annealed on the learned potential PET-MAD, while a restraint kept the layers from polarising along the normal. This one was chosen from 10 that r²SCAN relaxed, by their energies, gaps, built-in fields and odd coordinations. r²SCAN aged it by keeping whichever of 560 local disturbances lowered it, and relaxed its atoms and its period at a fixed area. It is one model of many possible local structures.", "method": "Plane-wave PAW DFT in our DFT code, with waves that fade out about a cutoff of 510 eV and end at 561, the one k-point (¼, ¼, ¼) and 0.01 eV of Gaussian smearing. The meta-GGA r²SCAN and the screened hybrid HSE06 each relaxed all the atoms, at a fixed lattice. The learned potential PET-MAD, which knows no charge, relaxed 46 starts near this site and proposed 19 forms. Rough neutral single points, and then the relaxed states' orbitals, suggested which charges could be stable with the Fermi level between about -0.2 and 4.1 eV on HSE06's scale below. No charge past ±4 was tried, nor past ±2 in a cell that differs from the clean one only by an O atom or an added H. This case is an exception, as its search went on to +5. r²SCAN relaxed the likeliest forms, and some that were built by rule, with the charge +5, +4, +3, +2, +1, 0 or −1. In each charge that it held, it also relaxed any new form among the lowest two that another learned potential found from those forms and 32 or more distortions. That search had two rounds, whose starts and forms are counted together, repeats included. The second had more and other distortions, and handed up to twice as many forms to r²SCAN. In the end, in the model of the images, one Gaussian and its dipole were replaced, unless that gave a lower energy, by three Gaussian charges of either sign, at the defect's centre and 4 Å above and below it, which add up to its own and are fitted to the far atoms' potential. The forms were then ranked again. HSE06 relaxed the lowest of them and further starts, with the charge +5, +4, +3, +2, +1, 0 or −1. Each charge's lowest state was then solved again, in every functional, with a free spin and a search for lower electronic states. A charge counts only if it stays at the defect. Its periodic images are removed by this study's own solution of Komsa and Pasquarello's model, with a Gaussian charge and a fitted dipole between layers of calculated permittivity, lined up at the far atoms. As a check, HSE06 relaxed each state again in a cell of twice the area, without that search. A layer's band edges are calculated apart, in the same functional on a k-mesh, and lined up by the potential at its inner atoms. They are the bulk material's, and lack a thin layer's confinement, though a monolayer's are those of the lone sheet. A crystal's have r²SCAN's shift from spin–orbit coupling, which nothing else has, and a glass's lie in the tails of its bands. No energy has vibrations or temperature.", "known_errors": "Against 10 measured levels of dangling bonds at Si and SiC under SiO₂, HSE06 was 0.58 eV off on average (28% of the gap). That failed our check, as it did no better between like cases than predicting no change. On Si its +1/0 levels were on average 0.31 eV too low (28%), and its 0/−1 levels 0.13 eV too high (12%). On SiC those of a C adatom over a second-layer C, which may not be the measured centre, were 2.01 eV too high (62%). Against 46 measured levels of main-group defects in bulk crystals, placed in the middle of such stacks' channels, HSE06 gave a value for 43, and was 0.13 eV off on average (7% of the gap). That missed our marks, but beat predicting no change between like cases. Against 24 measured levels of transition metals placed likewise, HSE06 was 0.18 eV off on average (13% of the gap). That passed our check. Against 9 measured levels in insulators, which are less surely assigned, HSE06 gave a value for 7, and was 0.54 eV off on average (8% of the insulator's calculated gap), mostly too low. That missed our marks, but beat predicting no change between like cases. Against 36 measured valence offsets at insulators, HSE06 was 0.73 eV off on average (36% of their size), mostly too low. That missed our marks, but beat predicting no change between like cases. HSE06's isotropic hyperfine couplings were a median of 22% from 9 measured ones. That missed our marks, but beat predicting no change between like cases. A 4×4 k-mesh moved r²SCAN's formation energies of seven defects by up to 0.03 eV (about 1%) in a stack on Si that is 12 Å wide, and a Si vacancy's by 0.18 eV (about 5%) in one of 11 Å. The search for forms had one round unless the method says two, and it can miss a lower one, above all in a glass. After one round, a harder search put some charge over 0.1 eV lower in r²SCAN in 18 of 70 random defects, by 0.55 eV on average (19% of those formation energies) and up to 1.3. After two, a third round did so in 8 of 50 others, by 0.47 eV on average (23% of those formation energies) and up to 1.0. A state with fewer than two unpaired electrons had our DFT code's light search for lower electronic states, and its standard one lowered none of 180 such states. In 139 defects, VASP's r²SCAN levels on the same structures differed by 0.02 eV on average (0.8% of the first layer's HSE06 gap).", "notes": ["In HSE06 these atoms have left their sites in the clean stack, by up to 3.8 Å: in charge +5 and +4, N264, O237 and O253; in charge +3, O237; in charge +2, N264 and O133; in charge −1, Zn45. The energies and levels of such a charge include that rearrangement.", "In HSE06's charge +5, +4, +3 and +2 the stack has rebonded well beyond the defect, and an atom over 5 Å away has moved by over 1 Å. Its energy and levels include that rearrangement.", "In HSE06's charge +5, +4, +3 and +2 the atoms that have moved or rebonded reach nearly or right across the cell, so that form may need its own periodic images. ", "The defect may have further levels in its own layer's wider gap, since a charge whose orbital lies in the bands of amorphous InGaZn₄O₇ can't be kept on it here.", "In charge +2 it lies 2.8 Å into the amorphous HfO₂ from interface 2, amorphous InGaZn₄O₇ over amorphous HfO₂.", "At a level outside the gap of amorphous InGaZn₄O₇, one of the two charges would in time give its carrier to those bands. It stays at the defect here, since this thin cell's gap is wider or its own atoms hold it."], "conventions": "Edges, levels and orbitals count from each functional's own valence edge of amorphous InGaZn₄O₇, where that layer comes nearest to the defect. A formation energy has the Fermi level there, and exchanges atoms with N₂ molecules and O₂ molecules. Atoms keep their numbers in the clean stack. The near atoms' places count from the defect's centre, with z across the layers. Each is at its periodic image nearest that, so a bond may cross the cell's edge. An IAO charge is an atom's charge in our DFT code's intrinsic atomic orbitals. A distortion includes any shift of whole layers against each other, which so small a cell can exaggerate.", "the_site_in_the_clean_stack_in_HSE06": {"atoms": [{"atom": "O108", "bonds_angstrom": ["Hf 2.037", "Hf 2.102", "Hf 2.212"], "bond_angles_degrees": [105.9, 118.1, 129.9], "iao_charge": -0.8}]}, "band_edges_eV": {"HSE06": {"amorphous InGaZn₄O₇": {"valence": 0.0, "conduction": 2.47}, "amorphous HfO₂": {"valence": 0.03, "conduction": 5.58}}, "HISS": {"amorphous InGaZn₄O₇": {"valence": 0.0, "conduction": 3.4}, "amorphous HfO₂": {"valence": 0.0, "conduction": 6.36}}, "TASK": {"amorphous InGaZn₄O₇": {"valence": 0.0, "conduction": 2.25}, "amorphous HfO₂": {"valence": -0.16, "conduction": 5.16}}, "r²SCAN": {"amorphous InGaZn₄O₇": {"valence": 0.0, "conduction": 1.32}, "amorphous HfO₂": {"valence": -0.09, "conduction": 4.36}}}, "lowest held charges as the Fermi level rises through the gap of amorphous InGaZn₄O₇": {"HSE06": ["+5", "+4", "−1"], "HISS": ["+5", "+4", "−1"], "TASK": ["+5", "+4", "−1"], "r²SCAN": ["+5", "+4", "+1", "−1"]}, "charge_transition_levels": [{"charges": "+5/+4", "eV": {"HSE06": 1.99, "HISS": 2.38, "TASK": 1.24, "r²SCAN": 1.13}, "against amorphous InGaZn₄O₇": {"in the gap": ["HSE06", "HISS", "TASK", "r²SCAN"]}, "in_HSE06": {"both_charges_can_be_the_lowest": true, "mass_weighted_distortion_angstrom_root_u": 6.9, "note": "The two charges differ in their bonds, so the distortion and any relaxation energy include that rebonding, which may have a barrier.", "from the edges of amorphous InGaZn₄O₇, eV": {"over_valence": 1.99, "under_conduction": 0.49}, "from the edges of amorphous HfO₂, eV": {"over_valence": 1.96, "under_conduction": 3.6}, "at the fixed atoms of charge +4": {"vertical_level_eV": 0.49, "relaxation_energy_eV": 1.5}}}, {"charges": "+4/+3", "eV": {"HSE06": 3.05, "HISS": 3.67, "TASK": 2.37, "r²SCAN": 2.07}, "against amorphous InGaZn₄O₇": {"over the conduction edge": ["HSE06", "HISS", "TASK", "r²SCAN"]}, "in_HSE06": {"both_charges_can_be_the_lowest": false, "mass_weighted_distortion_angstrom_root_u": 22.8, "note": "The two charges differ in their bonds, so the distortion and any relaxation energy include that rebonding, which may have a barrier.", "from the edges of amorphous InGaZn₄O₇, eV": {"over_valence": 3.05, "under_conduction": -0.58}, "from the edges of amorphous HfO₂, eV": {"over_valence": 3.02, "under_conduction": 2.53}, "at the fixed atoms of charge +3": {"vertical_level_eV": -0.32, "relaxation_energy_eV": 3.37}}}, {"charges": "+4/+1", "eV": {"HSE06": 2.22, "HISS": 2.75, "TASK": 1.37, "r²SCAN": 1.26}, "against amorphous InGaZn₄O₇": {"in the gap": ["HSE06", "HISS", "TASK", "r²SCAN"]}, "in_HSE06": {"both_charges_can_be_the_lowest": true, "mass_weighted_distortion_angstrom_root_u": 33.7, "note": "The two charges differ in their bonds, so the distortion and any relaxation energy include that rebonding, which may have a barrier.", "from the edges of amorphous InGaZn₄O₇, eV": {"over_valence": 2.22, "under_conduction": 0.25}, "from the edges of amorphous HfO₂, eV": {"over_valence": 2.19, "under_conduction": 3.36}}}, {"charges": "+3/+2", "eV": {"HSE06": 1.9, "HISS": 2.46, "TASK": 0.63, "r²SCAN": 0.83}, "against amorphous InGaZn₄O₇": {"in the gap": ["HSE06", "HISS", "TASK", "r²SCAN"]}, "in_HSE06": {"both_charges_can_be_the_lowest": false, "mass_weighted_distortion_angstrom_root_u": 22.0, "note": "The two charges differ in their bonds, so the distortion and any relaxation energy include that rebonding, which may have a barrier.", "from the edges of amorphous InGaZn₄O₇, eV": {"over_valence": 1.9, "under_conduction": 0.57}, "from the edges of amorphous HfO₂, eV": {"over_valence": 1.88, "under_conduction": 3.68}}}, {"charges": "+2/+1", "eV": {"HSE06": 1.71, "HISS": 2.12, "TASK": 1.12, "r²SCAN": 0.89}, "against amorphous InGaZn₄O₇": {"in the gap": ["HSE06", "HISS", "TASK", "r²SCAN"]}, "in_HSE06": {"both_charges_can_be_the_lowest": false, "mass_weighted_distortion_angstrom_root_u": 23.8, "note": "The two charges differ in their bonds, so the distortion and any relaxation energy include that rebonding, which may have a barrier.", "from the edges of amorphous InGaZn₄O₇, eV": {"over_valence": 1.71, "under_conduction": 0.77}, "from the edges of amorphous HfO₂, eV": {"over_valence": 1.68, "under_conduction": 3.88}}}, {"charges": "+1/0", "eV": {"HSE06": 2.56, "HISS": 2.93, "TASK": 1.53, "r²SCAN": 1.48}, "against amorphous InGaZn₄O₇": {"over the conduction edge": ["HSE06", "r²SCAN"], "in the gap": ["HISS", "TASK"]}, "in_HSE06": {"both_charges_can_be_the_lowest": false, "mass_weighted_distortion_angstrom_root_u": 8.5, "note": "The two charges differ in their bonds, so the distortion and any relaxation energy include that rebonding, which may have a barrier.", "from the edges of amorphous InGaZn₄O₇, eV": {"over_valence": 2.56, "under_conduction": -0.09}, "from the edges of amorphous HfO₂, eV": {"over_valence": 2.53, "under_conduction": 3.02}, "at the fixed atoms of charge 0": {"vertical_level_eV": 0.12, "relaxation_energy_eV": 2.44}, "eV in a cell of twice the area": 2.64}}, {"charges": "+1/−1", "eV": {"HSE06": 2.22, "HISS": 2.69, "TASK": 1.25, "r²SCAN": 1.28}, "against amorphous InGaZn₄O₇": {"in the gap": ["HSE06", "HISS", "TASK", "r²SCAN"]}, "in_HSE06": {"both_charges_can_be_the_lowest": true, "mass_weighted_distortion_angstrom_root_u": 21.7, "note": "The two charges differ in their bonds, so the distortion and any relaxation energy include that rebonding, which may have a barrier.", "from the edges of amorphous InGaZn₄O₇, eV": {"over_valence": 2.22, "under_conduction": 0.25}, "from the edges of amorphous HfO₂, eV": {"over_valence": 2.19, "under_conduction": 3.36}, "eV in a cell of twice the area": 2.25}}, {"charges": "0/−1", "eV": {"HSE06": 1.88, "HISS": 2.44, "TASK": 0.96, "r²SCAN": 1.08}, "against amorphous InGaZn₄O₇": {"in the gap": ["HSE06", "HISS", "TASK", "r²SCAN"]}, "in_HSE06": {"both_charges_can_be_the_lowest": false, "mass_weighted_distortion_angstrom_root_u": 20.0, "note": "The two charges differ in their bonds, so the distortion and any relaxation energy include that rebonding, which may have a barrier.", "from the edges of amorphous InGaZn₄O₇, eV": {"over_valence": 1.88, "under_conduction": 0.59}, "from the edges of amorphous HfO₂, eV": {"over_valence": 1.85, "under_conduction": 3.7}, "at the fixed atoms of charge 0": {"vertical_level_eV": 3.45, "relaxation_energy_eV": 1.57}, "at the fixed atoms of charge −1": {"vertical_level_eV": 0.44, "relaxation_energy_eV": 1.44}, "eV in a cell of twice the area": 1.87}}], "U = E(q+1) + E(q−1) − 2E(q), in eV, by q": {"+4": {"HSE06": 1.07, "HISS": 1.29, "TASK": 1.13, "r²SCAN": 0.94}, "+3": {"HSE06": -1.15, "HISS": -1.2, "TASK": -1.74, "r²SCAN": -1.24}, "+2": {"HSE06": -0.2, "HISS": -0.35, "TASK": 0.49, "r²SCAN": 0.06}, "+1": {"HSE06": 0.86, "HISS": 0.82, "TASK": 0.42, "r²SCAN": 0.59}, "0": {"HSE06": -0.68, "HISS": -0.49, "TASK": -0.57, "r²SCAN": -0.4}}, "charge_states": [{"charge": "+5", "formation_energy_eV": {"HSE06": -5.93, "HISS": -8.16, "r²SCAN": -1.2}, "in_HSE06": {"net_spin_moment_mu_B": 0, "atoms": [{"atom": "N264", "bonds_angstrom": {"O253": 1.207, "O255": 1.293}, "bond_angles_degrees": [114.6], "iao_charge": 0.32}, {"atom": "Zn37", "bonds_angstrom": {"O117": 1.954, "O137": 1.989, "O220": 2.023, "O127": 2.068}, "bond_angles_degrees": [97.7, 105.8, 106.6, 110.2, 111.1, 123.8], "iao_charge": 1.49, "iao_charge_in_the_clean_stack": 1.5}, {"atom": "O210", "bonds_angstrom": {"Hf175": 2.011, "Hf182": 2.203, "Hf158": 2.248}, "bond_angles_degrees": [94.7, 102.2, 142.1], "iao_charge": -0.81, "iao_charge_in_the_clean_stack": -0.84}, {"atom": "Zn45", "bonds_angstrom": {"O249": 1.957, "O198": 1.977, "O257": 1.979}, "bond_angles_degrees": [110.5, 116.8, 131.6], "iao_charge": 1.5, "iao_charge_in_the_clean_stack": 1.5}, {"atom": "O242", "bonds_angstrom": {"Hf179": 2.057, "In17": 2.149, "Hf147": 2.246}, "bond_angles_degrees": [92.3, 117.0, 120.9], "iao_charge": -0.87, "iao_charge_in_the_clean_stack": -0.9}, {"atom": "Zn54", "bonds_angstrom": {"O260": 1.877, "O99": 2.015, "O120": 2.119, "O206": 2.152}, "bond_angles_degrees": [81.5, 102.1, 105.8, 114.5, 125.0, 125.1], "iao_charge": 1.52, "iao_charge_in_the_clean_stack": 1.54}, {"atom": "O69", "bonds_angstrom": {"Hf144": 2.039, "Hf153": 2.062, "Hf147": 2.182}, "bond_angles_degrees": [101.0, 109.6, 132.7], "iao_charge": -0.76, "iao_charge_in_the_clean_stack": -0.86}, {"atom": "O255", "bonds_angstrom": {"N264": 1.293, "Hf147": 2.241, "Hf151": 2.265}, "bond_angles_degrees": [107.8, 116.9, 133.0], "iao_charge": -0.42, "iao_charge_in_the_clean_stack": -0.86}], "new_bonds_angstrom": {"Ga3–O67": 2.05, "Zn30–O263": 2.25, "Zn54–O120": 2.12, "Zn60–O74": 2.27, "O114–Hf177": 2.38, "O136–Hf164": 2.29, "O141–Hf177": 2.62, "Hf146–O184": 2.37, "Hf146–O253": 2.67, "Hf151–O231": 2.21, "Hf155–O202": 2.76, "Hf158–O210": 2.25, "Hf164–O254": 2.51, "Hf171–O227": 2.1, "Hf179–O188": 2.19, "Hf179–O198": 2.21, "Hf180–O214": 2.6, "Hf180–O227": 2.2, "Hf183–O237": 2.1, "Hf183–O253": 2.37, "O253–N264": 1.21, "O255–N264": 1.29}, "broken_bonds_angstrom": {"Zn37–O210": 3.19, "Zn45–O242": 2.33, "Zn54–O69": 2.82, "Zn54–O255": 3.39, "O70–Hf153": 3.66, "O70–Hf157": 3.19, "O72–Hf178": 3.49, "O114–Hf166": 3.57, "O119–Hf171": 3.56, "O135–Hf164": 3.1, "Hf144–O212": 3.62, "Hf146–O237": 3.89, "Hf147–O229": 2.97, "Hf152–O253": 4.06, "Hf155–O186": 2.93, "Hf160–O227": 3.44, "Hf164–O233": 3.22, "Hf168–O218": 3.45, "Hf177–O260": 3.76, "Hf178–O237": 4.58, "Hf179–O253": 3.34, "Hf180–O253": 6.19, "Hf181–O251": 3.23}, "largest_move_of_a_host_atom_angstrom": {"within 5 Å": 3.83, "beyond": 1.44}, "localised_orbitals": [{"eV": 3.15, "spin": "both", "filling": 0.0, "share_on_the_near_atoms": 0.95, "largest_shares": {"N264": 0.46, "O253": 0.25, "O255": 0.11}}], "included_correction_for_periodic_images_eV": 1.08, "near_atoms_angstrom": {"O253": [-0.76, 0.65, 0.19], "O237": [1.27, -1.0, 0.18], "Hf183": [-0.63, -1.65, 0.77], "N264": [-1.03, 1.54, 0.97], "O133": [-1.76, -1.22, -0.92], "O242": [1.24, 2.09, 1.15], "Hf179": [2.54, 0.57, 0.67], "Hf146": [-1.26, 0.42, -2.42], "O212": [0.53, -0.94, -2.59], "O257": [-0.94, -0.54, 2.62], "O255": [-1.16, 2.71, 0.44], "O224": [0.16, 2.19, -2.03], "Hf152": [1.59, -2.19, -1.5], "Zn45": [0.41, 0.87, 2.96], "O186": [-0.02, -3.21, -0.68], "O211": [-2.67, 1.45, -1.33], "O229": [2.89, 1.75, -1.0], "O198": [2.24, 0.13, 2.82], "Hf147": [0.7, 3.67, -0.35], "O120": [-2.21, -2.97, 1.02], "Hf151": [-3.36, 3.05, 0.04], "O249": [0.24, 2.67, 3.7], "In17": [1.93, 3.55, 2.57], "Hf144": [-0.65, -4.36, -2.43], "O69": [-0.6, 4.71, -1.76], "Hf153": [-0.65, 3.68, -3.55], "O206": [-2.5, -4.35, -1.39], "Zn54": [-1.62, -4.93, 0.48], "O99": [0.24, 5.32, 0.71], "O260": [-2.79, 4.72, 1.06], "Hf158": [1.2, 3.36, -6.6], "Hf182": [1.46, 0.39, -7.94], "O210": [0.84, 2.4, -8.6], "O117": [2.31, 0.18, -9.9], "Hf175": [1.34, 3.87, -9.88], "O127": [-0.55, 0.19, -10.9], "Zn37": [1.31, 0.94, -11.39], "O220": [1.22, 2.92, -11.79], "O137": [1.91, -0.05, -13.01]}}, "higher_forms_without_the_electronic_search": {"r²SCAN": [{"eV_higher": 0.04, "net_spin_moment_mu_B": 0, "new_bonds_angstrom": {"Zn30–O263": 2.03, "Zn51–O93": 2.13, "Zn54–O120": 2.07, "Zn60–O74": 2.17, "O114–Hf177": 2.37, "O136–Hf164": 2.28, "O141–Hf177": 2.62, "Hf146–O184": 2.37, "Hf146–N264": 2.61, "Hf151–O231": 2.19, "Hf155–O202": 2.72, "Hf158–O210": 2.26, "Hf164–O254": 2.49, "Hf171–O227": 2.1, "Hf179–O188": 2.2, "Hf179–O198": 2.24, "Hf180–O214": 2.54, "Hf180–O227": 2.17, "Hf183–O237": 2.09, "Hf183–O253": 2.34, "O253–N264": 1.21, "O255–N264": 1.34}, "broken_bonds_angstrom": {"Zn30–O231": 2.45, "Zn37–O210": 3.18, "Zn45–O242": 2.37, "Zn51–O197": 2.98, "Zn54–O69": 2.81, "Zn54–O255": 3.49, "Zn60–O223": 2.6, "O70–Hf153": 3.69, "O70–Hf157": 3.2, "O72–Hf178": 3.51, "O114–Hf166": 3.55, "O119–Hf171": 3.54, "O135–Hf164": 3.14, "Hf144–O212": 3.59, "Hf146–O237": 3.82, "Hf147–O229": 2.97, "Hf152–O253": 4.61, "Hf155–O186": 2.97, "Hf160–O227": 3.45, "Hf164–O233": 3.22, "Hf168–O218": 3.47, "Hf177–O260": 3.81, "Hf178–O237": 4.58, "Hf179–O253": 3.81, "Hf180–O253": 6.34, "Hf181–O251": 3.2}}]}}, {"charge": "+4", "formation_energy_eV": {"HSE06": -3.94, "HISS": -5.78, "r²SCAN": -0.06}, "in_HSE06": {"net_spin_moment_mu_B": 1, "atoms": [{"atom": "N264", "bonds_angstrom": {"O253": 1.323, "O255": 1.355, "Zn45": 2.258}, "bond_angles_degrees": [99.6, 112.4, 122.0], "iao_charge": 0.03}, {"atom": "Zn37", "bonds_angstrom": {"O117": 1.958, "O137": 1.989, "O220": 2.024, "O127": 2.061}, "bond_angles_degrees": [98.1, 105.6, 106.6, 109.6, 111.4, 123.9], "iao_charge": 1.49, "iao_charge_in_the_clean_stack": 1.5}, {"atom": "O210", "bonds_angstrom": {"Hf175": 2.005, "Hf182": 2.171, "Hf158": 2.243}, "bond_angles_degrees": [94.9, 102.3, 144.5], "iao_charge": -0.8, "iao_charge_in_the_clean_stack": -0.84}, {"atom": "Zn54", "bonds_angstrom": {"O260": 1.876, "O99": 2.014, "O120": 2.106, "O206": 2.197}, "bond_angles_degrees": [81.6, 100.4, 105.4, 115.0, 124.9, 126.3], "iao_charge": 1.51, "iao_charge_in_the_clean_stack": 1.54}, {"atom": "O69", "bonds_angstrom": {"Hf144": 2.024, "Hf153": 2.059, "Hf147": 2.205}, "bond_angles_degrees": [101.3, 109.4, 133.4], "iao_charge": -0.76, "iao_charge_in_the_clean_stack": -0.86}, {"atom": "O255", "bonds_angstrom": {"N264": 1.355, "Hf147": 2.172, "Hf151": 2.205}, "bond_angles_degrees": [105.9, 118.4, 134.0], "iao_charge": -0.46, "iao_charge_in_the_clean_stack": -0.86}, {"atom": "O70", "bonds_angstrom": {"Hf177": 1.916, "Hf151": 1.982}, "bond_angles_degrees": [142.3], "iao_charge": -0.71, "iao_charge_in_the_clean_stack": -0.83}, {"atom": "Hf153", "bonds_angstrom": {"O194": 1.995, "O115": 2.023, "O184": 2.031, "O69": 2.059, "O200": 2.218, "O224": 2.262}, "iao_charge": 1.51, "iao_charge_in_the_clean_stack": 1.52}], "new_bonds_angstrom": {"Ga3–O67": 2.07, "Zn30–O263": 2.15, "Zn45–N264": 2.26, "Zn54–O120": 2.11, "O114–Hf177": 2.46, "O136–Hf164": 2.39, "O141–Hf177": 2.71, "Hf146–O184": 2.58, "Hf146–O253": 2.42, "Hf151–O231": 2.27, "Hf155–O202": 2.8, "Hf158–O210": 2.24, "Hf171–O227": 2.12, "Hf179–O188": 2.21, "Hf179–O198": 2.19, "Hf180–O227": 2.22, "Hf183–O237": 2.1, "Hf183–O253": 2.27, "O253–N264": 1.32, "O255–N264": 1.35}, "broken_bonds_angstrom": {"Zn37–O210": 3.17, "Zn54–O69": 2.84, "Zn54–O255": 3.43, "O70–Hf153": 3.64, "O70–Hf157": 3.24, "O72–Hf178": 3.3, "O114–Hf166": 3.52, "O119–Hf171": 3.57, "O135–Hf164": 2.94, "Hf144–O212": 3.56, "Hf146–O237": 3.88, "Hf147–O229": 2.99, "Hf152–O253": 3.89, "Hf155–O186": 2.87, "Hf160–O227": 3.42, "Hf164–O233": 3.07, "Hf168–O218": 3.3, "Hf177–O260": 3.77, "Hf178–O237": 4.7, "Hf179–O253": 3.11, "Hf180–O253": 5.97, "Hf181–O251": 3.17}, "largest_move_of_a_host_atom_angstrom": {"within 5 Å": 3.57, "beyond": 1.38}, "hirshfeld_spins": {"N264": 0.56, "O253": 0.2, "O255": 0.1}, "hyperfine_couplings_MHz": [{"atom": "N264", "isotope": "N-14", "isotropic": 46.3, "principal_values": [5.4, 7.1, 126.5]}, {"atom": "O253", "isotope": "O-17", "isotropic": -22.9, "principal_values": [-94.2, 11.6, 14.0]}, {"atom": "O255", "isotope": "O-17", "isotropic": -9.2, "principal_values": [-40.6, 5.1, 8.0]}, {"atom": "Hf147", "isotope": "Hf-177", "isotropic": 20.4, "principal_values": [18.2, 18.6, 24.5]}], "localised_orbitals": [{"eV": 1.03, "spin": "up", "filling": 1.0, "share_on_the_near_atoms": 0.95, "largest_shares": {"N264": 0.43, "O253": 0.24, "O255": 0.13}}, {"eV": 4.41, "spin": "down", "filling": 0.0, "share_on_the_near_atoms": 0.67, "largest_shares": {"N264": 0.34, "O253": 0.11, "O255": 0.06}}], "included_correction_for_periodic_images_eV": 0.56, "near_atoms_angstrom": {"O253": [-0.53, 0.55, 0.09], "O237": [1.39, -1.16, 0.23], "Hf183": [-0.59, -1.61, 0.75], "N264": [-1.02, 1.44, 0.94], "O133": [-1.75, -1.29, -0.95], "Hf146": [-1.18, 0.38, -2.24], "Hf179": [2.52, 0.55, 0.66], "O242": [1.31, 2.14, 1.16], "O212": [0.57, -1.03, -2.53], "O257": [-0.95, -0.56, 2.6], "Zn45": [0.31, 1.02, 2.72], "O255": [-1.12, 2.68, 0.4], "O224": [0.16, 2.2, -2.04], "Hf152": [1.64, -2.27, -1.48], "O211": [-2.65, 1.42, -1.3], "O186": [0.0, -3.26, -0.66], "O229": [2.87, 1.72, -1.02], "Hf147": [0.69, 3.63, -0.33], "O120": [-2.19, -2.97, 1.03], "Hf151": [-3.27, 3.02, 0.07], "O184": [-2.0, 2.21, -3.87], "Hf144": [-0.65, -4.37, -2.41], "O69": [-0.59, 4.72, -1.76], "Hf153": [-0.64, 3.69, -3.54], "Zn54": [-1.59, -4.93, 0.53], "O206": [-2.51, -4.37, -1.39], "O99": [0.26, 5.3, 0.73], "O194": [1.02, 3.09, -4.47], "O260": [-2.76, 4.72, 1.08], "O70": [-3.65, 4.13, -1.53], "O115": [-2.15, 4.74, -4.39], "O200": [0.17, -5.37, -4.23], "Hf177": [-4.53, -5.27, -2.09], "Hf158": [1.2, 3.38, -6.6], "Hf182": [1.44, 0.42, -7.92], "O210": [0.88, 2.4, -8.6], "O117": [2.3, 0.18, -9.89], "Hf175": [1.32, 3.88, -9.88], "O127": [-0.56, 0.21, -10.9], "Zn37": [1.3, 0.95, -11.38], "O220": [1.22, 2.93, -11.79], "O137": [1.9, -0.04, -13.0]}}, "higher_forms_without_the_electronic_search": {"HSE06": [{"eV_higher": 0.25, "net_spin_moment_mu_B": 1, "new_bonds_angstrom": {"Ga3–O67": 2.07, "Zn30–O263": 2.1, "Zn45–N264": 2.21, "O114–Hf177": 2.38, "Hf146–O184": 2.55, "Hf151–O231": 2.17, "Hf158–O210": 2.21, "Hf171–O227": 2.15, "Hf179–O188": 2.18, "Hf179–O198": 2.18, "Hf180–O227": 2.23, "Hf183–O237": 2.25, "Hf183–O253": 2.16, "O237–N264": 1.33, "O255–N264": 1.34}, "broken_bonds_angstrom": {"Ga9–O241": 2.57, "Zn30–O231": 2.5, "Zn37–O210": 3.25, "Zn54–O255": 3.04, "O70–Hf153": 3.39, "O70–Hf157": 3.31, "O114–Hf166": 3.62, "O119–Hf171": 3.57, "Hf146–O212": 3.15, "Hf147–O229": 2.9, "Hf150–O196": 2.83, "Hf152–O237": 4.18, "Hf160–O227": 3.48, "Hf168–O218": 3.18, "Hf177–O260": 3.87, "Hf178–O237": 4.41, "Hf179–O237": 3.31, "Hf180–O253": 3.68, "Hf181–O251": 2.84}}], "r²SCAN": [{"eV_higher": 0.25, "net_spin_moment_mu_B": 1, "new_bonds_angstrom": {"Zn30–O263": 2.08, "Zn45–N264": 2.22, "Zn54–O120": 2.23, "O114–Hf177": 2.48, "Hf146–O184": 2.55, "Hf151–O231": 2.18, "Hf158–O210": 2.22, "Hf171–O227": 2.15, "Hf179–O188": 2.19, "Hf179–O198": 2.21, "Hf180–O227": 2.23, "Hf183–O237": 2.26, "Hf183–O253": 2.13, "O237–N264": 1.35, "O255–N264": 1.35}, "broken_bonds_angstrom": {"Ga9–O241": 2.56, "Zn30–O231": 2.5, "Zn37–O210": 3.25, "Zn54–O69": 2.6, "Zn54–O255": 3.32, "O70–Hf153": 3.36, "O70–Hf157": 3.23, "O114–Hf166": 3.54, "O119–Hf171": 3.56, "Hf146–O212": 3.1, "Hf147–O229": 3.06, "Hf150–O196": 2.83, "Hf152–O237": 4.16, "Hf160–O227": 3.39, "Hf168–O218": 3.17, "Hf177–O260": 3.79, "Hf178–O237": 4.39, "Hf179–O237": 3.29, "Hf180–O253": 3.65, "Hf181–O251": 2.85}}, {"eV_higher": 0.92, "net_spin_moment_mu_B": 1, "new_bonds_angstrom": {"Zn54–O120": 2.1, "O94–Hf173": 2.57, "O119–Hf179": 2.09, "Hf146–O184": 2.75, "Hf155–O253": 2.46, "Hf158–O210": 2.27, "Hf171–O227": 2.07, "Hf179–O188": 2.16, "Hf179–O198": 2.49, "Hf180–O227": 2.12, "Hf183–O253": 2.17, "Hf183–N264": 2.35, "O237–N264": 1.4, "O242–N264": 1.32}, "broken_bonds_angstrom": {"In17–O242": 3.41, "Zn37–O210": 3.18, "Zn54–O69": 2.76, "Zn54–O255": 3.04, "O72–Hf178": 3.04, "O114–Hf166": 3.35, "O119–Hf165": 2.94, "O119–Hf171": 3.94, "Hf147–O229": 3.48, "Hf147–O242": 2.98, "Hf160–O227": 3.35, "Hf168–O218": 3.16, "Hf177–O227": 3.32, "Hf178–O237": 3.2, "Hf180–O253": 3.06}}, {"eV_higher": 1.05, "net_spin_moment_mu_B": 1, "new_bonds_angstrom": {"O133–Hf166": 2.65, "O133–N264": 1.42, "O136–Hf164": 2.37, "Hf146–O184": 2.18, "Hf155–O202": 2.37, "Hf158–O210": 2.22, "Hf164–O254": 2.48, "Hf171–O227": 2.19, "Hf179–O188": 2.24, "Hf179–O198": 2.21, "Hf180–O227": 2.28, "Hf181–O213": 2.27, "Hf183–O253": 2.15, "Hf183–N264": 2.18, "O237–N264": 1.28}, "broken_bonds_angstrom": {"Zn37–O210": 3.19, "Zn54–O206": 2.5, "Zn60–O223": 2.52, "O70–Hf153": 3.01, "O72–Hf178": 3.66, "O119–Hf171": 3.41, "O133–Hf183": 2.98, "Hf144–O212": 3.68, "Hf152–O237": 3.4, "Hf155–O186": 3.39, "Hf160–O227": 3.05, "Hf164–O233": 3.43, "Hf168–O218": 3.26, "Hf178–O237": 4.05, "Hf179–O237": 3.28, "Hf180–O253": 3.35, "Hf181–O251": 3.53}}, {"eV_higher": 2.02, "net_spin_moment_mu_B": 1, "new_bonds_angstrom": {"Hf146–O184": 2.35, "Hf151–O231": 2.42, "Hf158–O210": 2.26, "Hf171–O227": 2.2, "Hf179–O188": 2.16, "Hf179–O198": 2.19, "Hf180–O214": 2.52, "Hf180–O227": 2.33, "Hf183–O253": 2.38, "Hf183–N264": 2.38, "O237–N264": 1.31, "O253–N264": 1.43}, "broken_bonds_angstrom": {"Zn37–O210": 3.19, "Zn54–O206": 2.48, "O70–Hf153": 2.84, "O72–Hf178": 3.03, "O119–Hf171": 3.52, "Hf146–O212": 3.15, "Hf147–O229": 2.94, "Hf150–O196": 2.84, "Hf160–O227": 3.11, "Hf164–O233": 2.99, "Hf178–O237": 3.11, "Hf179–O237": 3.13, "Hf180–O253": 3.33, "Hf181–O251": 2.93}}]}}, {"charge": "+3", "formation_energy_eV": {"HSE06": -0.89, "HISS": -2.11, "r²SCAN": 2.01}, "in_HSE06": {"net_spin_moment_mu_B": 0, "atoms": [{"atom": "N264", "bonds_angstrom": {"O237": 1.4, "O253": 1.467, "Hf179": 2.205, "Hf183": 2.262}, "bond_angles_degrees": [68.2, 70.7, 103.3, 110.9, 111.3, 126.1], "iao_charge": -0.18}, {"atom": "Zn37", "bonds_angstrom": {"O117": 1.964, "O137": 2.009, "O220": 2.027, "O127": 2.036}, "bond_angles_degrees": [100.0, 104.5, 104.6, 109.3, 113.1, 123.5], "iao_charge": 1.49, "iao_charge_in_the_clean_stack": 1.5}, {"atom": "O210", "bonds_angstrom": {"Hf175": 1.976, "Hf182": 2.124, "Hf158": 2.267}, "bond_angles_degrees": [95.2, 103.3, 147.3], "iao_charge": -0.78, "iao_charge_in_the_clean_stack": -0.84}, {"atom": "Zn54", "bonds_angstrom": {"O260": 1.904, "O99": 1.978, "O69": 2.049, "O255": 2.166}, "bond_angles_degrees": [79.5, 83.5, 83.9, 84.2, 115.0, 153.0], "iao_charge": 1.54, "iao_charge_in_the_clean_stack": 1.54}, {"atom": "O206", "bonds_angstrom": {"Hf160": 2.044, "Hf177": 2.164, "Hf144": 2.254}, "bond_angles_degrees": [109.1, 118.9, 131.1], "iao_charge": -0.84, "iao_charge_in_the_clean_stack": -0.89}, {"atom": "O70", "bonds_angstrom": {"Hf177": 1.927, "Hf151": 2.187, "Hf157": 2.447}, "bond_angles_degrees": [101.1, 106.3, 144.1], "iao_charge": -0.75, "iao_charge_in_the_clean_stack": -0.83}, {"atom": "Hf153", "bonds_angstrom": {"O115": 1.981, "O194": 2.003, "O69": 2.057, "O184": 2.074, "O200": 2.236, "O224": 2.28}, "iao_charge": 1.51, "iao_charge_in_the_clean_stack": 1.52}, {"atom": "O72", "bonds_angstrom": {"Hf181": 2.022, "Hf146": 2.047, "Hf164": 2.085}, "bond_angles_degrees": [99.8, 117.2, 127.6], "iao_charge": -0.75, "iao_charge_in_the_clean_stack": -0.75}], "new_bonds_angstrom": {"Ga3–O67": 2.12, "Hf146–O184": 2.47, "Hf151–O231": 2.43, "Hf158–O210": 2.27, "Hf171–O227": 2.22, "Hf179–O188": 2.16, "Hf179–O198": 2.19, "Hf179–N264": 2.2, "Hf180–O214": 2.56, "Hf180–O227": 2.32, "Hf183–O253": 2.25, "Hf183–N264": 2.26, "O237–N264": 1.4, "O253–N264": 1.47}, "broken_bonds_angstrom": {"Zn37–O210": 3.17, "Zn54–O206": 2.51, "O70–Hf153": 2.91, "O72–Hf178": 2.95, "O119–Hf171": 3.52, "Hf146–O212": 3.13, "Hf147–O229": 2.93, "Hf160–O227": 3.16, "Hf164–O233": 2.98, "Hf178–O237": 3.11, "Hf179–O237": 3.01, "Hf180–O253": 3.27, "Hf181–O251": 2.96}, "largest_move_of_a_host_atom_angstrom": {"within 5 Å": 1.23, "beyond": 1.16}, "localised_orbitals": [{"eV": 0.03, "spin": "both", "filling": 1.0, "share_on_the_near_atoms": 0.78, "largest_shares": {"N264": 0.33, "O237": 0.23, "O253": 0.07}}], "included_correction_for_periodic_images_eV": 0.5, "near_atoms_angstrom": {"N264": [0.65, -0.14, -0.1], "O237": [0.74, -0.28, -1.49], "O253": [1.48, -1.23, 0.41], "Hf183": [-0.68, -1.73, 0.79], "O133": [-1.81, -1.2, -0.93], "Hf146": [-1.17, 0.44, -2.24], "O257": [-0.95, -0.38, 2.5], "Hf179": [2.55, 0.6, 0.76], "O242": [1.18, 2.16, 1.28], "Zn45": [0.36, 1.04, 2.8], "O224": [0.08, 2.34, -1.89], "O186": [0.03, -3.18, -0.62], "O211": [-2.68, 1.27, -1.3], "Hf152": [1.63, -2.32, -1.57], "O229": [2.86, 1.76, -0.92], "O255": [-1.3, 3.27, 0.27], "O212": [0.38, -2.11, -3.17], "O72": [-0.08, 0.42, -3.97], "Hf160": [-3.38, -2.55, -0.68], "Hf151": [-3.21, 2.86, -0.11], "O184": [-1.86, 2.21, -3.81], "Hf181": [1.37, -0.9, -4.5], "Hf144": [-0.59, -4.04, -2.6], "Hf153": [-0.68, 3.87, -3.41], "O206": [-2.65, -4.16, -1.69], "O99": [0.31, 5.31, 0.8], "O70": [-3.28, 3.73, -2.12], "O69": [-0.55, 5.08, -1.75], "O194": [0.92, 3.14, -4.38], "Zn54": [-1.51, 5.42, 0.03], "Hf164": [-1.59, 0.78, -5.35], "O260": [-3.37, 5.04, 0.03], "Hf157": [-3.62, 3.21, -4.49], "O200": [0.15, -5.22, -4.22], "O115": [-2.12, 4.73, -4.46], "Hf177": [-4.24, 5.39, -1.96], "Hf158": [1.22, 3.38, -6.55], "Hf182": [1.53, 0.46, -7.92], "O210": [1.0, 2.41, -8.58], "O117": [2.31, 0.14, -9.9], "Hf175": [1.36, 3.9, -9.83], "O127": [-0.56, 0.16, -10.99], "Zn37": [1.28, 0.94, -11.38], "O220": [1.24, 2.92, -11.76], "O137": [1.9, -0.05, -13.02]}}, "higher_forms_without_the_electronic_search": {"HSE06": [{"eV_higher": 0.07, "net_spin_moment_mu_B": 0, "new_bonds_angstrom": {"Ga3–O67": 2.13, "Zn30–O263": 2.07, "Zn45–N264": 2.03, "Zn54–O120": 2.14, "O114–Hf177": 2.82, "O141–Hf177": 2.76, "Hf146–O184": 2.71, "Hf146–O253": 2.26, "Hf151–O231": 2.47, "Hf158–O210": 2.22, "Hf171–O227": 2.14, "Hf179–O188": 2.25, "Hf179–O198": 2.12, "Hf180–O214": 2.51, "Hf180–O227": 2.24, "Hf183–O237": 2.1, "Hf183–O253": 2.25, "O253–N264": 1.45, "O255–N264": 1.41}, "broken_bonds_angstrom": {"Zn37–O210": 3.21, "Zn45–O198": 2.52, "Zn54–O69": 2.8, "Zn54–O255": 3.23, "O70–Hf153": 3.66, "O70–Hf157": 3.31, "O72–Hf178": 3.0, "O114–Hf166": 3.28, "O119–Hf171": 3.51, "Hf144–O212": 3.34, "Hf146–O237": 3.73, "Hf152–O253": 3.9, "Hf160–O227": 3.32, "Hf164–O233": 3.09, "Hf168–O218": 3.2, "Hf177–O260": 3.72, "Hf178–O237": 4.68, "Hf179–O253": 3.02, "Hf180–O253": 6.0, "Hf181–O251": 3.14}}], "r²SCAN": [{"eV_higher": 0.09, "net_spin_moment_mu_B": 0, "new_bonds_angstrom": {"Zn30–O263": 2.06, "Zn45–N264": 2.06, "Zn54–O120": 2.09, "Hf146–O184": 2.72, "Hf146–O253": 2.27, "Hf151–O231": 2.46, "Hf158–O210": 2.23, "Hf171–O227": 2.16, "Hf179–O188": 2.25, "Hf179–O198": 2.15, "Hf180–O214": 2.52, "Hf180–O227": 2.25, "Hf183–O237": 2.11, "Hf183–O253": 2.24, "O253–N264": 1.5, "O255–N264": 1.43}, "broken_bonds_angstrom": {"Zn37–O210": 3.21, "Zn45–O198": 2.38, "Zn54–O69": 2.84, "Zn54–O255": 3.26, "O70–Hf153": 3.61, "O70–Hf157": 3.28, "O72–Hf178": 2.95, "O114–Hf166": 3.22, "O119–Hf171": 3.52, "Hf144–O212": 3.33, "Hf146–O237": 3.76, "Hf147–O229": 2.85, "Hf152–O253": 3.85, "Hf155–O186": 2.84, "Hf160–O227": 3.28, "Hf164–O233": 3.07, "Hf168–O218": 3.19, "Hf177–O260": 3.71, "Hf178–O237": 4.71, "Hf179–O253": 2.91, "Hf180–O253": 5.9, "Hf181–O251": 3.11}}, {"eV_higher": 0.15, "net_spin_moment_mu_B": 0, "new_bonds_angstrom": {"O133–N264": 1.54, "Hf146–O184": 2.3, "Hf146–N264": 2.17, "Hf151–O231": 2.47, "Hf158–O210": 2.27, "Hf171–O227": 2.23, "Hf179–O188": 2.25, "Hf179–O198": 2.29, "Hf180–O227": 2.31, "Hf183–O253": 2.17, "Hf183–N264": 2.21, "O237–N264": 1.46}, "broken_bonds_angstrom": {"Zn37–O210": 3.15, "Zn54–O206": 2.53, "O70–Hf153": 2.97, "O119–Hf171": 3.54, "Hf146–O212": 3.15, "Hf147–O229": 2.94, "Hf160–O227": 3.14, "Hf164–O233": 2.89, "Hf178–O237": 3.17, "Hf180–O253": 3.03, "Hf181–O251": 2.87}}, {"eV_higher": 0.2, "net_spin_moment_mu_B": 0, "new_bonds_angstrom": {"O133–N264": 1.49, "Hf146–O184": 2.28, "Hf146–N264": 2.16, "Hf151–O231": 2.46, "Hf155–O253": 2.78, "Hf158–O210": 2.27, "Hf179–O188": 2.23, "Hf179–O198": 2.3, "Hf183–O253": 2.3, "Hf183–N264": 2.24, "O237–N264": 1.48}, "broken_bonds_angstrom": {"Zn37–O210": 3.15, "O70–Hf153": 2.96, "O119–Hf171": 3.39, "O133–Hf160": 3.15, "Hf146–O212": 3.2, "Hf147–O229": 3.03, "Hf178–O237": 3.0}}, {"eV_higher": 0.25, "net_spin_moment_mu_B": 2, "new_bonds_angstrom": {"Zn60–O74": 2.16, "O133–N264": 1.26, "Hf146–O184": 2.42, "Hf151–O231": 2.53, "Hf155–O202": 2.49, "Hf160–N264": 2.31, "Hf166–N264": 2.76, "Hf179–O188": 2.26, "Hf179–O198": 2.49, "Hf180–O227": 2.38, "Hf183–O253": 2.11}, "broken_bonds_angstrom": {"Zn54–O206": 2.47, "Zn60–O223": 2.62, "O70–Hf153": 3.02, "O119–Hf171": 3.41, "O133–Hf160": 3.32, "Hf147–O229": 3.14, "Hf155–O186": 3.32, "Hf180–O253": 3.25}}, {"eV_higher": 0.43, "net_spin_moment_mu_B": 2, "new_bonds_angstrom": {"Zn60–O74": 2.16, "O133–Hf166": 2.73, "O133–N264": 1.26, "Hf146–O184": 2.43, "Hf146–N264": 2.42, "Hf151–O231": 2.52, "Hf155–O202": 2.46, "Hf179–O188": 2.26, "Hf179–O198": 2.47, "Hf180–O227": 2.37, "Hf183–O253": 2.1, "Hf183–N264": 2.26}, "broken_bonds_angstrom": {"Zn60–O223": 2.65, "O70–Hf153": 3.01, "O119–Hf171": 3.42, "O133–Hf183": 2.92, "Hf147–O229": 3.16, "Hf155–O186": 3.34, "Hf180–O253": 3.24}}]}}, {"charge": "+2", "formation_energy_eV": {"HSE06": 1.01, "HISS": 0.36, "r²SCAN": 2.84}, "in_HSE06": {"net_spin_moment_mu_B": 1, "atoms": [{"atom": "N264", "bonds_angstrom": {"O133": 1.35, "Hf146": 2.205, "Hf160": 2.267, "Hf166": 2.674}, "bond_angles_degrees": [70.7, 79.8, 82.6, 120.4, 128.5, 159.3], "iao_charge": -0.32}, {"atom": "Ga3", "bonds_angstrom": {"O110": 1.832, "O130": 1.893, "O204": 1.918, "O67": 2.072}, "bond_angles_degrees": [88.6, 94.9, 101.8, 116.1, 120.5, 121.0], "iao_charge": 1.01, "iao_charge_in_the_clean_stack": 1.01}, {"atom": "O193", "bonds_angstrom": {"Zn51": 1.875, "Zn61": 1.955, "Zn42": 1.979}, "bond_angles_degrees": [93.6, 106.8, 116.6], "iao_charge": -1.28, "iao_charge_in_the_clean_stack": -1.21}, {"atom": "O70", "bonds_angstrom": {"Hf177": 1.961, "Hf151": 2.154, "Hf157": 2.392}, "bond_angles_degrees": [102.8, 107.1, 140.7], "iao_charge": -0.77, "iao_charge_in_the_clean_stack": -0.83}, {"atom": "Hf153", "bonds_angstrom": {"O115": 2.0, "O194": 2.014, "O184": 2.055, "O69": 2.061, "O200": 2.207, "O224": 2.236}, "iao_charge": 1.5, "iao_charge_in_the_clean_stack": 1.52}, {"atom": "O119", "bonds_angstrom": {"Hf152": 2.002, "Hf180": 2.091, "Hf165": 2.141}, "bond_angles_degrees": [108.4, 109.1, 130.4], "iao_charge": -0.77, "iao_charge_in_the_clean_stack": -0.77}, {"atom": "Hf171", "bonds_angstrom": {"O94": 1.935, "O75": 2.004, "O88": 2.049, "O248": 2.105, "O247": 2.124}, "iao_charge": 1.52, "iao_charge_in_the_clean_stack": 1.5}, {"atom": "O133", "bonds_angstrom": {"N264": 1.35, "Hf183": 2.111, "Hf146": 2.171}, "bond_angles_degrees": [73.4, 103.2, 146.2], "iao_charge": -0.39, "iao_charge_in_the_clean_stack": -0.79}], "new_bonds_angstrom": {"Ga3–O67": 2.07, "O133–N264": 1.35, "Hf146–O184": 2.72, "Hf146–N264": 2.2, "Hf155–O202": 2.53, "Hf160–N264": 2.27, "Hf166–N264": 2.67, "Hf179–O188": 2.3, "Hf179–O198": 2.46, "Hf180–O227": 2.37, "Hf183–O253": 2.14}, "broken_bonds_angstrom": {"Ga3–O193": 2.32, "O70–Hf153": 2.92, "O119–Hf171": 3.39, "O133–Hf160": 3.28, "Hf147–O229": 3.02, "Hf155–O186": 3.17, "Hf180–O253": 3.23}, "largest_move_of_a_host_atom_angstrom": {"within 5 Å": 1.55, "beyond": 1.04}, "hirshfeld_spins": {"N264": 0.6, "O133": 0.21}, "hyperfine_couplings_MHz": [{"atom": "N264", "isotope": "N-14", "isotropic": 27.8, "principal_values": [-9.8, -7.1, 100.2]}, {"atom": "O133", "isotope": "O-17", "isotropic": -22.0, "principal_values": [-98.6, 14.4, 18.3]}, {"atom": "O214", "isotope": "O-17", "isotropic": -9.7, "principal_values": [-23.0, -3.1, -3.0]}, {"atom": "Hf160", "isotope": "Hf-177", "isotropic": -15.0, "principal_values": [-16.3, -14.6, -14.0]}], "localised_orbitals": [{"eV": 0.04, "spin": "up", "filling": 1.0, "share_on_the_near_atoms": 0.61, "largest_shares": {"N264": 0.27, "O133": 0.12, "O135": 0.07}}, {"eV": 0.14, "spin": "up", "filling": 1.0, "share_on_the_near_atoms": 0.87, "largest_shares": {"N264": 0.45, "O133": 0.23, "O214": 0.07}}, {"eV": 0.29, "spin": "down", "filling": 1.0, "share_on_the_near_atoms": 0.85, "largest_shares": {"N264": 0.4, "O133": 0.17, "O135": 0.07}}, {"eV": 3.47, "spin": "down", "filling": 0.0, "share_on_the_near_atoms": 0.92, "largest_shares": {"N264": 0.51, "O133": 0.17}}], "included_correction_for_periodic_images_eV": 0.14, "near_atoms_angstrom": {"O133": [-1.18, -0.5, -0.31], "O253": [1.39, -1.31, 0.52], "O237": [1.26, 0.13, -1.57], "Hf183": [-0.57, -2.02, 1.03], "Hf179": [2.37, 0.55, 0.4], "Hf146": [-0.9, 0.41, -2.26], "O242": [1.04, 1.97, 1.06], "N264": [-2.01, -1.14, -1.16], "O257": [-0.96, -0.53, 2.6], "Hf152": [1.48, -1.97, -1.45], "Zn45": [0.38, 0.87, 2.77], "O224": [0.02, 2.42, -1.93], "O186": [-0.1, -3.09, -0.69], "O211": [-2.57, 1.31, -1.47], "O212": [0.19, -1.72, -3.02], "O255": [-1.35, 3.35, 0.27], "O229": [2.91, 1.96, -1.05], "Hf151": [-3.16, 2.79, -0.27], "O119": [3.48, -1.88, -1.54], "Zn42": [3.13, -1.53, 2.86], "Hf160": [-3.63, -2.65, -0.67], "Hf166": [-4.04, 0.15, -2.32], "O88": [2.7, -4.06, -0.24], "O247": [1.58, -3.82, -2.62], "O184": [-1.77, 2.34, -3.97], "O94": [1.84, 4.23, -1.91], "Hf180": [4.26, -2.75, 0.19], "Hf153": [-0.62, 3.96, -3.42], "O70": [-3.26, 3.78, -2.18], "O69": [-0.62, 5.16, -1.75], "O194": [0.98, 3.21, -4.39], "Hf165": [4.81, -2.27, -3.18], "Hf171": [3.0, -5.22, -1.9], "O193": [4.38, -2.0, 4.32], "Hf157": [-3.55, 3.29, -4.5], "O200": [0.22, -5.17, -4.22], "Zn51": [-5.2, -0.78, 4.23], "O248": [4.74, 4.78, -1.27], "O115": [-2.09, 4.85, -4.44], "O204": [2.49, -1.56, 6.25], "Zn61": [4.73, -3.79, 3.61], "O75": [3.69, -4.84, -3.74], "Hf177": [-4.34, 5.39, -1.93], "O130": [3.77, -4.45, 5.23], "Ga3": [3.82, -2.94, 6.37], "O67": [2.72, -3.81, 7.88], "O110": [5.37, -2.49, 7.24]}}, "higher_forms_without_the_electronic_search": {"HSE06": [{"eV_higher": 0.14, "net_spin_moment_mu_B": 1, "new_bonds_angstrom": {"Ga3–O67": 2.16, "O133–Hf166": 2.67, "O133–N264": 1.34, "Hf146–O184": 2.65, "Hf146–N264": 2.13, "Hf151–O231": 2.6, "Hf155–O202": 2.63, "Hf179–O188": 2.27, "Hf179–O198": 2.52, "Hf180–O227": 2.36, "Hf183–O253": 2.14, "Hf183–N264": 2.15}, "broken_bonds_angstrom": {"Zn54–O206": 2.53, "O70–Hf153": 3.03, "O119–Hf171": 3.41, "O133–Hf183": 2.88, "Hf147–O229": 3.06, "Hf155–O186": 3.19, "Hf180–O253": 3.26}}], "r²SCAN": [{"eV_higher": 0.13, "net_spin_moment_mu_B": 1, "new_bonds_angstrom": {"O133–Hf166": 2.67, "O133–N264": 1.36, "Hf146–O184": 2.67, "Hf146–N264": 2.14, "Hf151–O231": 2.56, "Hf155–O202": 2.6, "Hf179–O188": 2.26, "Hf179–O198": 2.55, "Hf180–O227": 2.37, "Hf183–O253": 2.14, "Hf183–N264": 2.15}, "broken_bonds_angstrom": {"Zn54–O206": 2.52, "O70–Hf153": 3.01, "O119–Hf171": 3.41, "O133–Hf183": 2.88, "Hf147–O229": 3.11, "Hf155–O186": 3.22, "Hf180–O253": 3.25}}, {"eV_higher": 0.18, "net_spin_moment_mu_B": 1, "new_bonds_angstrom": {"Hf146–N264": 2.31, "Hf155–O253": 2.73, "Hf179–O188": 2.37, "Hf179–O198": 2.23, "Hf179–N264": 2.37, "Hf183–N264": 2.31, "O237–N264": 1.39}, "broken_bonds_angstrom": {"O119–Hf171": 3.28, "Hf147–O229": 2.98, "Hf178–O237": 2.88}}]}}, {"charge": "+1", "formation_energy_eV": {"HSE06": 2.72, "HISS": 2.47, "r²SCAN": 3.73}, "in_HSE06": {"net_spin_moment_mu_B": 0, "atoms": [{"atom": "N264", "bonds_angstrom": {"O237": 1.472, "Hf183": 2.156, "Hf146": 2.174, "Hf179": 2.305}, "bond_angles_degrees": [66.8, 79.6, 101.3, 123.0, 135.1, 148.4], "iao_charge": -0.62}], "new_bonds_angstrom": {"Hf146–N264": 2.17, "Hf179–O198": 2.37, "Hf179–N264": 2.31, "Hf183–N264": 2.16, "O237–N264": 1.47}, "largest_move_of_a_host_atom_angstrom": {"within 5 Å": 0.71, "beyond": 0.22}, "localised_orbitals": [{"eV": 0.26, "spin": "both", "filling": 1.0, "share_on_the_near_atoms": 0.81, "largest_shares": {"N264": 0.43, "O237": 0.15}}], "included_correction_for_periodic_images_eV": 0.07, "near_atoms_angstrom": {"N264": [0.32, -0.33, -0.4], "O237": [1.35, -0.09, -1.42], "Hf183": [-0.9, -1.73, 0.69], "Hf146": [-0.93, 0.05, -2.14], "Hf179": [2.25, 0.59, 0.46], "O242": [1.04, 2.08, 1.17], "O257": [-1.02, -0.32, 2.46], "O133": [-1.95, -1.53, -1.1], "O253": [2.48, -1.46, 0.43], "Zn45": [0.36, 1.0, 2.75], "O211": [-2.48, 1.06, -1.35], "O224": [0.05, 2.32, -1.93], "Hf152": [1.69, -2.23, -1.31], "O186": [0.15, -3.23, -0.39], "O212": [0.25, -1.88, -2.84], "O255": [-1.25, 3.27, 0.25], "O229": [2.77, 1.92, -1.06]}}, "change of HSE06's formation energy in a cell of twice the area, eV": -0.07, "higher_forms_without_the_electronic_search": {"HSE06": [{"eV_higher": 0.19, "net_spin_moment_mu_B": 0, "new_bonds_angstrom": {"Zn45–O255": 2.02, "Hf146–N264": 2.18, "Hf179–O198": 2.1, "Hf179–N264": 2.3, "Hf183–N264": 2.17, "O237–N264": 1.48}, "broken_bonds_angstrom": {"Zn45–O198": 3.48}}], "r²SCAN": [{"eV_higher": 0.16, "net_spin_moment_mu_B": 0, "new_bonds_angstrom": {"Zn45–O255": 2.01, "Hf146–N264": 2.17, "Hf179–O198": 2.11, "Hf179–N264": 2.3, "Hf183–N264": 2.18, "O237–N264": 1.51}, "broken_bonds_angstrom": {"Zn45–O198": 3.48, "Zn54–O255": 2.43}}, {"eV_higher": 0.21, "net_spin_moment_mu_B": 0, "new_bonds_angstrom": {"Zn45–O255": 1.96, "Zn45–N264": 2.22, "Hf146–N264": 2.23, "Hf179–O198": 2.09, "Hf179–N264": 2.33, "Hf183–N264": 2.2, "O237–N264": 1.53}, "broken_bonds_angstrom": {"Zn45–O198": 3.63, "Zn45–O249": 3.04, "Zn54–O255": 2.42}}, {"eV_higher": 0.38, "net_spin_moment_mu_B": 0, "new_bonds_angstrom": {"O133–N264": 1.51, "Hf146–N264": 2.13, "Hf160–N264": 2.17, "Hf171–O227": 2.33, "Hf179–O188": 2.31, "Hf179–O198": 2.47, "Hf180–O227": 2.33, "Hf183–O253": 2.14, "Hf183–N264": 2.23}, "broken_bonds_angstrom": {"Ga3–O67": 2.75, "O70–Hf153": 2.89, "O75–Hf165": 2.97, "O119–Hf171": 3.5, "O133–Hf160": 3.34, "Hf147–O229": 3.01, "Hf160–O227": 3.15, "Hf180–O253": 3.24}}, {"eV_higher": 0.66, "net_spin_moment_mu_B": 0, "new_bonds_angstrom": {"O133–N264": 1.49, "Hf146–O184": 2.75, "Hf146–N264": 2.03, "Hf152–N264": 2.57, "Hf155–O202": 2.62, "Hf171–O227": 2.36, "Hf179–O188": 2.31, "Hf179–O198": 2.59, "Hf180–O227": 2.3, "Hf183–O253": 2.21, "Hf183–N264": 2.02}, "broken_bonds_angstrom": {"Ga3–O67": 2.8, "O70–Hf153": 2.94, "O119–Hf171": 3.43, "Hf147–O229": 2.92, "Hf155–O186": 2.94, "Hf160–O227": 3.03, "Hf180–O253": 3.16, "Hf181–O251": 2.86}}, {"eV_higher": 0.85, "net_spin_moment_mu_B": 0, "new_bonds_angstrom": {"O82–Hf152": 2.79, "Hf146–N264": 2.39, "Hf171–O202": 2.68, "Hf179–O188": 2.23, "Hf179–O198": 2.26, "Hf179–N264": 2.24, "Hf181–O237": 2.33, "Hf183–O253": 2.37, "Hf183–N264": 2.13, "O253–N264": 1.58}, "broken_bonds_angstrom": {"Zn42–O188": 2.36, "O119–Hf171": 3.37, "Hf147–O229": 2.86, "Hf164–O233": 2.9, "Hf179–O237": 3.05, "Hf180–O253": 3.15, "Hf181–O251": 2.94}}, {"eV_higher": 1.07, "net_spin_moment_mu_B": 2, "new_bonds_angstrom": {"Hf146–N264": 2.42, "Hf179–O198": 2.48, "Hf179–N264": 2.25, "Hf183–N264": 2.18}, "broken_bonds_angstrom": {"O119–Hf171": 3.08}}]}}, {"charge": "0", "formation_energy_eV": {"HSE06": 5.28, "HISS": 5.41, "r²SCAN": 5.21}, "in_HSE06": {"net_spin_moment_mu_B": 1, "atoms": [{"atom": "N264", "bonds_angstrom": {"Hf183": 2.125, "Hf146": 2.166, "Hf179": 2.19}, "bond_angles_degrees": [101.0, 117.2, 125.6], "iao_charge": -0.73}, {"atom": "O119", "bonds_angstrom": {"Hf165": 2.024, "Hf152": 2.058, "Hf180": 2.097}, "bond_angles_degrees": [97.2, 126.0, 136.7], "iao_charge": -0.76, "iao_charge_in_the_clean_stack": -0.77}, {"atom": "Hf171", "bonds_angstrom": {"O94": 1.902, "O75": 2.055, "O88": 2.057, "O248": 2.095, "O247": 2.136}, "iao_charge": 1.51, "iao_charge_in_the_clean_stack": 1.5}], "new_bonds_angstrom": {"Hf146–N264": 2.17, "Hf179–O198": 2.63, "Hf179–N264": 2.19, "Hf183–N264": 2.12}, "broken_bonds_angstrom": {"O119–Hf171": 2.98}, "largest_move_of_a_host_atom_angstrom": {"within 5 Å": 0.33, "beyond": 0.22}, "hirshfeld_spins": {"N264": 0.67, "O237": 0.14}, "hyperfine_couplings_MHz": [{"atom": "N264", "isotope": "N-14", "isotropic": 19.9, "principal_values": [-15.4, -14.9, 89.8]}, {"atom": "O237", "isotope": "O-17", "isotropic": -35.1, "principal_values": [-84.8, -10.5, -10.1]}, {"atom": "O257", "isotope": "O-17", "isotropic": -14.3, "principal_values": [-24.5, -9.3, -9.0]}, {"atom": "Hf179", "isotope": "Hf-177", "isotropic": -16.3, "principal_values": [-17.1, -16.9, -14.9]}], "localised_orbitals": [{"eV": 0.41, "spin": "down", "filling": 1.0, "share_on_the_near_atoms": 0.75, "largest_shares": {"N264": 0.46, "O120": 0.07}}, {"eV": 3.26, "spin": "down", "filling": 0.0, "share_on_the_near_atoms": 0.54, "largest_shares": {"N264": 0.31, "O237": 0.07}}, {"eV": 3.38, "spin": "down", "filling": 0.0, "share_on_the_near_atoms": 0.39, "largest_shares": {"N264": 0.23, "O237": 0.05}}], "included_correction_for_periodic_images_eV": 0.0, "near_atoms_angstrom": {"N264": [0.0, 0.0, 0.0], "Hf183": [-0.9, -1.77, 0.77], "Hf146": [-0.8, 0.03, -2.01], "Hf179": [2.1, 0.58, 0.25], "O237": [1.58, -0.16, -1.74], "O242": [1.09, 2.16, 1.18], "O133": [-1.85, -1.6, -1.13], "O257": [-1.05, -0.33, 2.59], "O253": [2.38, -1.47, 0.4], "Zn45": [0.35, 1.01, 2.67], "O211": [-2.45, 1.04, -1.36], "O224": [0.05, 2.34, -1.95], "O186": [0.22, -3.11, -0.4], "Hf152": [1.8, -2.2, -1.43], "O212": [0.23, -1.92, -2.89], "O255": [-1.24, 3.28, 0.24], "O229": [2.67, 2.03, -1.09], "O119": [3.84, -2.43, -1.54], "O88": [2.7, -4.13, -0.13], "Hf180": [4.18, -2.69, 0.51], "O247": [1.64, -3.97, -2.57], "O94": [1.92, 4.23, -2.03], "Hf171": [3.11, -5.3, -1.78], "Hf165": [4.95, -2.46, -3.23], "O248": [4.85, 4.63, -1.3], "O75": [3.76, -4.91, -3.68]}}, "change of HSE06's formation energy in a cell of twice the area, eV": 0.01, "higher_forms_without_the_electronic_search": {"r²SCAN": [{"eV_higher": 0.27, "net_spin_moment_mu_B": 1, "new_bonds_angstrom": {"Zn45–O255": 1.99, "Zn45–N264": 2.1, "Hf146–N264": 2.16, "Hf179–O198": 2.15, "Hf179–N264": 2.27, "Hf183–N264": 2.14}, "broken_bonds_angstrom": {"Zn45–O198": 3.55, "Zn45–O249": 2.97}}]}}, {"charge": "−1", "formation_energy_eV": {"HSE06": 7.17, "HISS": 7.85, "r²SCAN": 6.29}, "in_HSE06": {"net_spin_moment_mu_B": 0, "atoms": [{"atom": "N264", "bonds_angstrom": {"Zn45": 2.076, "Hf146": 2.102, "Hf183": 2.108, "Hf179": 2.277, "Hf152": 2.797}, "iao_charge": -1.11}, {"atom": "Zn45", "bonds_angstrom": {"O242": 1.991, "O255": 2.011, "O257": 2.068, "N264": 2.076}, "bond_angles_degrees": [80.2, 87.8, 88.3, 115.7, 116.8, 151.7], "iao_charge": 1.52, "iao_charge_in_the_clean_stack": 1.5}, {"atom": "O198", "bonds_angstrom": {"Zn42": 1.883, "Zn38": 1.967, "Hf179": 2.081}, "bond_angles_degrees": [95.9, 110.8, 116.0], "iao_charge": -1.13, "iao_charge_in_the_clean_stack": -1.37}, {"atom": "O249", "bonds_angstrom": {"Ga2": 1.818, "Zn23": 1.95, "In17": 2.082}, "bond_angles_degrees": [92.3, 100.8, 139.0], "iao_charge": -0.99, "iao_charge_in_the_clean_stack": -1.04}, {"atom": "Hf179", "bonds_angstrom": {"O242": 2.053, "O253": 2.053, "O209": 2.062, "O198": 2.081, "O229": 2.212, "N264": 2.277}, "iao_charge": 1.51, "iao_charge_in_the_clean_stack": 1.5}, {"atom": "O237", "bonds_angstrom": {"Hf152": 2.004, "Hf178": 2.195, "Hf181": 2.261, "Hf146": 2.768}, "bond_angles_degrees": [84.4, 86.4, 86.8, 90.8, 96.0, 169.8], "iao_charge": -0.78, "iao_charge_in_the_clean_stack": -0.8}, {"atom": "Hf181", "bonds_angstrom": {"O258": 1.985, "O233": 2.002, "O72": 2.07, "O82": 2.078, "O212": 2.237, "O237": 2.261}, "iao_charge": 1.51, "iao_charge_in_the_clean_stack": 1.53}, {"atom": "O251", "bonds_angstrom": {"Hf159": 2.097, "Hf172": 2.225, "Hf161": 2.324}, "bond_angles_degrees": [94.6, 104.4, 153.2], "iao_charge": -0.83, "iao_charge_in_the_clean_stack": -0.84}], "new_bonds_angstrom": {"Zn45–O255": 2.01, "Zn45–N264": 2.08, "Hf146–N264": 2.1, "Hf152–N264": 2.8, "Hf179–O198": 2.08, "Hf179–N264": 2.28, "Hf181–O237": 2.26, "Hf183–N264": 2.11}, "broken_bonds_angstrom": {"Zn45–O198": 3.7, "Zn45–O249": 3.37, "Hf179–O237": 3.12, "Hf181–O251": 2.84}, "largest_move_of_a_host_atom_angstrom": {"within 5 Å": 2.07, "beyond": 0.32}, "localised_orbitals": [{"eV": 0.49, "spin": "both", "filling": 1.0, "share_on_the_near_atoms": 0.67, "largest_shares": {"N264": 0.41, "O120": 0.08}}, {"eV": 0.7, "spin": "both", "filling": 1.0, "share_on_the_near_atoms": 0.75, "largest_shares": {"N264": 0.34, "O237": 0.17, "O257": 0.07, "O258": 0.06}}], "included_correction_for_periodic_images_eV": 0.08, "near_atoms_angstrom": {"N264": [0.17, -0.12, -0.18], "Zn45": [-0.77, 1.27, 1.04], "Hf183": [-0.86, -1.73, 0.71], "Hf146": [-0.8, 0.0, -2.04], "Hf179": [2.15, 0.57, 0.7], "O257": [-1.15, -0.26, 2.38], "O242": [0.99, 2.17, 1.24], "O133": [-1.91, -1.55, -1.13], "O253": [2.5, -1.42, 0.32], "O211": [-2.43, 1.07, -1.41], "O237": [1.94, -0.24, -2.31], "Hf152": [1.75, -2.04, -1.45], "O224": [0.16, 2.39, -1.99], "O186": [0.23, -3.15, -0.42], "O255": [-1.21, 3.05, 0.22], "O229": [2.54, 2.0, -0.94], "O212": [0.15, -1.88, -2.86], "O198": [2.33, 0.17, 2.74], "O72": [0.1, 0.55, -3.87], "Hf178": [1.92, 1.86, -2.96], "O209": [4.07, 1.29, 0.94], "Zn42": [3.23, -1.46, 3.02], "Hf181": [1.45, -0.92, -4.41], "In17": [1.59, 3.71, 2.59], "O249": [0.04, 3.02, 3.8], "O258": [2.7, 0.62, -4.47], "Zn38": [3.6, 1.29, 3.73], "O82": [3.03, -2.27, -4.39], "Ga2": [-1.53, 3.62, 4.49], "O233": [0.66, -0.56, -6.21], "Zn23": [1.17, 3.04, 5.39], "O251": [0.44, -3.21, -5.76], "Hf159": [2.1, -4.16, -4.9], "Hf172": [-1.16, -4.76, -5.74], "Hf161": [-0.59, -1.9, -7.39]}}, "change of HSE06's formation energy in a cell of twice the area, eV": -0.01, "higher_forms_without_the_electronic_search": {"HSE06": [{"eV_higher": 0.09, "net_spin_moment_mu_B": 0, "new_bonds_angstrom": {"Hf146–N264": 2.05, "Hf152–N264": 2.65, "Hf179–N264": 2.13, "Hf183–N264": 2.03}}], "r²SCAN": [{"eV_higher": 0.08, "net_spin_moment_mu_B": 0, "new_bonds_angstrom": {"Hf146–N264": 2.05, "Hf152–N264": 2.68, "Hf179–N264": 2.13, "Hf183–N264": 2.04}}, {"eV_higher": 0.15, "net_spin_moment_mu_B": 0, "new_bonds_angstrom": {"Hf146–N264": 2.08, "Hf152–N264": 2.51, "Hf179–O198": 2.35, "Hf179–N264": 2.15, "Hf181–O237": 2.26, "Hf183–N264": 2.07}, "broken_bonds_angstrom": {"Hf179–O237": 2.95}}]}}], "to_add_to_HSE06's_formation_energies_eV": {"with O from amorphous HfO₂ that is in equilibrium with the element Hf": -5.2}, "agreement_of_the_functionals": {"formation_energies_of_one_sign": "6 of 7"}, "run_times": ["r²SCAN relaxation in our DFT code (263 atoms): 108 s on 16 vCPUs (AMD EPYC).", "search of the defect's forms with the learned potential PET-MAD, 2 runs (263 atoms): 392 to 425 s each on 16 vCPUs (AMD EPYC).", "r²SCAN single point with a search for lower states in our DFT code (263 atoms): 173 s on 32 vCPUs (AMD EPYC).", "r²SCAN rough single points on the proposed forms in our DFT code, 6 runs (263 atoms): 65 to 393 s each on 16 vCPUs (AMD EPYC, AMD EPYC 9755, Intel Xeon, Intel Xeon 6975P-C).", "r²SCAN relaxation in our DFT code, 40 runs (263 atoms): 15 to 42 s each on one H100.", "relaxations with a learned potential, and not DFT, 12 runs (263 atoms): 8 to 14 s each on one shared H100.", "r²SCAN single point with a search for lower states in our DFT code, 9 runs (263 atoms): 18 to 28 s each on one H100.", "HSE06 relaxation in our DFT code, 2 runs (263 to 526 atoms): 42 to 44 s each on one H200.", "HSE06 single point with a search for lower states in our DFT code (263 atoms): 1,211 s on 32 vCPUs (AMD EPYC).", "HSE06 relaxation in our DFT code, 19 runs (263 to 526 atoms): 26 to 262 s each on one H100.", "HSE06 single point with a search for lower states in our DFT code, 14 runs (263 atoms): 57 to 429 s each on one H100.", "HISS single point with a search for lower states in our DFT code, 7 runs (263 atoms): 72 to 99 s each on one H100.", "HISS single point with a search for lower states in our DFT code (263 atoms): 1,617 s on 32 vCPUs (AMD EPYC).", "TASK single point with a search for lower states in our DFT code, 7 runs (263 atoms): 18 to 30 s each on one H100.", "TASK single point with a search for lower states in our DFT code (263 atoms): 174 s on 32 vCPUs (AMD EPYC)."]}